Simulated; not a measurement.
{"material": "amorphous Si₀.₈Hf₀.₂O₂ on SiGe", "family": "amorphous insulators on silicon, germanium and other cubic channels", "design": {"channel": "SiGe", "host": "Si", "guest": "Hf", "share": 0.2, "nitrogen": 0}, "what": "one periodic stack of amorphous Si₀.₈Hf₀.₂O₂ and SiGe(001), with two interfaces", "formula": "Hf9Ge44O106Si80", "method": "A stack is periodic, with two abrupt interfaces on SiGe(001), and has no native oxide, interlayer, hydrogen or fixed charge. The insulator has just enough extra anions to take the electrons of the faces' cut bonds. The channel is an unstrained, ordered cell of eight atoms, and not a random alloy. The insulator was melted and quenched between the faces by the learned potential PET-MAD, with every mass set to 25 u, under restraints that keep the channel whole, its back bonds free of anions, the anions apart and the film unpolarised. Then r²SCAN relaxed it for up to about eight steps at one k-point, with the channel's inner planes held, and lined up the two sides by the potentials at their atoms. The insulator's edges are medians over 6 cells of the glass alone, which PET-MAD quenched and r²SCAN relaxed. They are from PBE0 with 1/ε∞ of exact exchange, in one snapshot of PET-MAD's zero-point and 300 K vibrations. The channel's edges are HSE06's at r²SCAN's lattice, with the valence edge raised as spin–orbit coupling raises r²SCAN's. The code is our DFT code, but for the channel's lattice and spin–orbit shift and the glass's ε∞, which are VASP's.", "check_against_measurements": {"summary": "This method failed its check, against internal photoemission from one group on 12 channels and photoemission from seven groups on silicon. Between channels, a change in the insulator's conduction edge over the channel's valence edge was 0.68 eV off (root mean square), where 0.5 was allowed and predicting no change gives 0.70. A change of insulator was 0.69 eV off for electrons, against 0.64, and 0.87 for holes, against 0.92. Without silica, both were about twice as far off as predicting no change. Against internal photoemission, the conduction edges of insulators other than silica lay 0.5 eV too low on silicon, on average, and 0.5 eV too high on germanium. Barriers for holes were 0.7 eV too high on average, and Al₂O₃'s and HfO₂'s on silicon 0.9 to 2.3 eV too high. Nine of the alloy channels weren't compared, SiGe among them. The channel's gap, which the barrier for electrons subtracts, is unchecked, as are the density, the permittivity and the bonds.", "properties": {}}, "caveats": ["The potential feels no long-range field, and it sets where the ions near the interface end up, and so the interface's dipole. Melting eight pairs again in r²SCAN moved their mean barriers by up to 0.7 eV, and the standard errors leave that out.", "A stack has a gap if r²SCAN gives it over 0.3 eV at its one k-point. The others are averaged in, and the mean is unsound if they are the majority.", "By our own rule, a cell is partly crystallised if its cations' strongest Bragg peak is over half a perfect crystal's. Glassy ones have 0.15 to 0.4 of it, and some lie between.", "The hybrid's gaps of these glasses can miss those of real films by about 2 eV either way. Silica's is 9.9 eV against a measured 8.9 (Afanas'ev and Stesmans, 2000)."], "this_stack": {"electron_barrier_ev": 4.246, "hole_barrier_ev": 3.83, "r2scan_gap_at_one_k_point_ev": 0.728}, "mean_of_all_stacks": {"electron_barrier_ev": 3.393, "hole_barrier_ev": 4.682, "percent_with_a_gap": 90.0}, "partly_crystallised": false, "strongest_bragg_peak_of_the_cations": 0.168, "mean_atom_of_the_channel_faces": {"bonds_to_insulator_anions": 1.938, "bonds_to_insulator_cations": 0.0, "bonds_along_the_face": 0.0, "share_with_under_four_bonds": 0.188}, "largest_force_left_ev_angstrom": 0.251, "quench_ps": 13.8, "structure_from_learned_potential": {"lattice_angstrom": [[11.106, 0.0, 0.0], [0.0, 11.106, 0.0], [0.0, 0.0, 33.966]], "sites_fractional": [["Si", 0.9904, 0.9802, 0.4055], ["Ge", 0.2757, 0.2595, 0.4086], ["Si", 0.009, 0.5045, 0.3947], ["Ge", 0.2847, 0.7782, 0.4134], ["Si", 0.5015, 0.9783, 0.4171], ["Ge", 0.7608, 0.2734, 0.3977], ["Si", 0.4776, 0.4784, 0.4177], ["Ge", 0.7849, 0.7693, 0.4101], ["Si", 0.133, 0.3664, 0.3645], ["Ge", 0.3977, 0.1175, 0.3715], ["Si", 0.1334, 0.8744, 0.3688], ["Ge", 0.3894, 0.6265, 0.3731], ["Si", 0.6155, 0.3964, 0.3676], ["Ge", 0.8859, 0.1217, 0.3656], ["Si", 0.6278, 0.8732, 0.372], ["Ge", 0.8781, 0.6326, 0.3623], ["Si", 0.0062, 0.249, 0.3254], ["Ge", 0.2539, 0.006, 0.3288], ["Si", 0.011, 0.7549, 0.3259], ["Ge", 0.2551, 0.5064, 0.3283], ["Si", 0.5069, 0.2516, 0.3283], ["Ge", 0.7429, 0.9999, 0.3279], ["Si", 0.5081, 0.7496, 0.3294], ["Ge", 0.7455, 0.5068, 0.3254], ["Si", 0.1223, 0.125, 0.2861], ["Ge", 0.3778, 0.375, 0.2861], ["Si", 0.1223, 0.625, 0.2861], ["Ge", 0.3778, 0.875, 0.2861], ["Si", 0.6223, 0.125, 0.2861], ["Ge", 0.8778, 0.375, 0.2861], ["Si", 0.6223, 0.625, 0.2861], ["Ge", 0.8778, 0.875, 0.2861], ["Si", 0.0027, 0.0, 0.2452], ["Ge", 0.2472, 0.25, 0.2452], ["Si", 0.0027, 0.5, 0.2452], ["Ge", 0.2472, 0.75, 0.2452], ["Si", 0.5027, 0.0, 0.2452], ["Ge", 0.7472, 0.25, 0.2452], ["Si", 0.5027, 0.5, 0.2452], ["Ge", 0.7472, 0.75, 0.2452], ["Si", 0.1223, 0.375, 0.2044], ["Ge", 0.3778, 0.125, 0.2044], ["Si", 0.1223, 0.875, 0.2044], ["Ge", 0.3778, 0.625, 0.2044], ["Si", 0.6223, 0.375, 0.2044], ["Ge", 0.8778, 0.125, 0.2044], ["Si", 0.6223, 0.875, 0.2044], ["Ge", 0.8778, 0.625, 0.2044], ["Si", 0.0027, 0.25, 0.1635], ["Ge", 0.2472, 0.0, 0.1635], ["Si", 0.0027, 0.75, 0.1635], ["Ge", 0.2472, 0.5, 0.1635], ["Si", 0.5027, 0.25, 0.1635], ["Ge", 0.7472, 0.0, 0.1635], ["Si", 0.5027, 0.75, 0.1635], ["Ge", 0.7472, 0.5, 0.1635], ["Si", 0.1223, 0.125, 0.1226], ["Ge", 0.3778, 0.375, 0.1226], ["Si", 0.1223, 0.625, 0.1226], ["Ge", 0.3778, 0.875, 0.1226], ["Si", 0.6223, 0.125, 0.1226], ["Ge", 0.8778, 0.375, 0.1226], ["Si", 0.6223, 0.625, 0.1226], ["Ge", 0.8778, 0.875, 0.1226], ["Si", 0.0059, 0.0003, 0.0818], ["Ge", 0.2419, 0.2502, 0.0787], ["Si", 0.0032, 0.4964, 0.0807], ["Ge", 0.2529, 0.7462, 0.0822], ["Si", 0.4964, 0.0069, 0.0828], ["Ge", 0.7518, 0.2491, 0.0831], ["Si", 0.5023, 0.5017, 0.0821], ["Ge", 0.7502, 0.7454, 0.0817], ["Si", 0.1038, 0.362, 0.0365], ["Ge", 0.3799, 0.1321, 0.0378], ["Si", 0.1319, 0.8754, 0.0425], ["Ge", 0.3832, 0.6229, 0.0395], ["Si", 0.6253, 0.3779, 0.0442], ["Ge", 0.9013, 0.1453, 0.0429], ["Si", 0.618, 0.8757, 0.0469], ["Ge", 0.8847, 0.6255, 0.0395], ["Si", 0.9691, 0.2874, 0.9787], ["Ge", 0.2735, 0.9786, 0.998], ["Si", 0.041, 0.7278, 0.0039], ["Ge", 0.2372, 0.502, 0.0005], ["Si", 0.5376, 0.2353, 0.0026], ["Ge", 0.7431, 0.0216, 0.0157], ["Si", 0.4884, 0.7766, 0.0032], ["Ge", 0.759, 0.4864, 0.0007], ["O", 0.5139, 0.291, 0.9594], ["O", 0.7725, 0.6007, 0.8447], ["O", 0.9721, 0.9481, 0.6571], ["Si", 0.0213, 0.2068, 0.7179], ["Si", 0.9834, 0.3389, 0.7943], ["O", 0.3782, 0.3745, 0.4226], ["Hf", 0.5494, 0.3365, 0.8263], ["Hf", 0.9482, 0.3172, 0.6071], ["O", 0.3435, 0.8326, 0.6598], ["Hf", 0.9125, 0.1201, 0.5263], ["O", 0.083, 0.0822, 0.5112], ["Si", 0.679, 0.1321, 0.4719], ["O", 0.597, 0.4832, 0.6291], ["O", 0.6502, 0.6922, 0.6664], ["Hf", 0.2576, 0.2224, 0.8326], ["Si", 0.4828, 0.999, 0.567], ["O", 0.8918, 0.8871, 0.4221], ["O", 0.4847, 0.9742, 0.7698], ["Si", 0.0577, 0.8441, 0.6405], ["O", 0.5187, 0.5209, 0.4605], ["O", 0.9156, 0.2728, 0.5534], ["O", 0.3551, 0.8691, 0.8936], ["O", 0.2784, 0.8959, 0.7334], ["Hf", 0.5541, 0.2016, 0.9106], ["O", 0.0274, 0.8557, 0.7556], ["O", 0.4599, 0.0598, 0.9236], ["O", 0.936, 0.1616, 0.9547], ["O", 0.0588, 0.3553, 0.9475], ["Si", 0.0001, 0.4132, 0.4748], ["Si", 0.3132, 0.4904, 0.7865], ["Si", 0.8469, 0.0851, 0.9251], ["O", 0.6324, 0.125, 0.9984], ["O", 0.4726, 0.4171, 0.7144], ["O", 0.5721, 0.7315, 0.9677], ["Si", 0.9011, 0.599, 0.8222], ["Si", 0.1532, 0.5808, 0.8575], ["O", 0.8808, 0.2566, 0.8163], ["O", 0.6122, 0.0135, 0.5873], ["O", 0.4907, 0.8686, 0.543], ["O", 0.9189, 0.367, 0.8844], ["O", 0.6023, 0.2831, 0.5851], ["O", 0.2352, 0.0102, 0.9476], ["Si", 0.4668, 0.731, 0.5613], ["O", 0.6147, 0.3993, 0.7769], ["Si", 0.8538, 0.7311, 0.5948], ["Hf", 0.4691, 0.8037, 0.7796], ["O", 0.6792, 0.2428, 0.4403], ["O", 0.2353, 0.6793, 0.8792], ["O", 0.4373, 0.5652, 0.7718], ["O", 0.7871, 0.6089, 0.6098], ["O", 0.5603, 0.2719, 0.661], ["O", 0.8411, 0.0153, 0.5648], ["O", 0.0171, 0.2677, 0.4761], ["O", 0.4569, 0.131, 0.546], ["O", 0.9366, 0.4345, 0.4304], ["O", 0.5745, 0.7346, 0.8208], ["O", 0.2249, 0.4697, 0.7493], ["O", 0.8275, 0.7396, 0.7185], ["Si", 0.6671, 0.6713, 0.9374], ["Si", 0.5496, 0.488, 0.7474], ["O", 0.3847, 0.8659, 0.9876], ["Hf", 0.8324, 0.6302, 0.5014], ["Si", 0.838, 0.2653, 0.8611], ["Si", 0.6479, 0.6191, 0.6253], ["O", 0.0988, 0.0724, 0.8197], ["O", 0.7715, 0.057, 0.6392], ["O", 0.5844, 0.7809, 0.7355], ["Si", 0.0595, 0.3542, 0.8993], ["O", 0.1281, 0.4881, 0.4748], ["Si", 0.7468, 0.9808, 0.5993], ["O", 0.1185, 0.318, 0.8111], ["O", 0.6915, 0.2793, 0.8658], ["O", 0.7671, 0.8405, 0.6084], ["O", 0.4986, 0.3779, 0.5235], ["O", 0.5785, 0.0368, 0.4538], ["Si", 0.6392, 0.3423, 0.6274], ["Si", 0.1846, 0.3666, 0.6606], ["O", 0.4368, 0.1799, 0.7227], ["O", 0.6776, 0.5455, 0.5173], ["O", 0.8087, 0.9652, 0.9696], ["O", 0.9207, 0.9551, 0.9116], ["O", 0.4361, 0.2545, 0.8692], ["O", 0.7476, 0.7039, 0.4544], ["Si", 0.5464, 0.2506, 0.5429], ["O", 0.2288, 0.5605, 0.8174], ["Si", 0.627, 0.6288, 0.8494], ["Hf", 0.1551, 0.9735, 0.77], ["O", 0.9958, 0.6845, 0.477], ["O", 0.8924, 0.7012, 0.7894], ["Si", 0.1101, 0.1522, 0.4709], ["O", 0.0424, 0.6259, 0.7329], ["Si", 0.26, 0.8134, 0.8616], ["O", 0.2388, 0.2031, 0.4568], ["O", 0.1645, 0.8904, 0.6118], ["O", 0.8657, 0.7273, 0.548], ["Si", 0.9072, 0.0769, 0.6548], ["Si", 0.9492, 0.7338, 0.7469], ["Si", 0.5399, 0.5152, 0.5091], ["O", 0.5535, 0.5052, 0.8476], ["O", 0.3049, 0.1147, 0.7865], ["O", 0.5686, 0.6929, 0.5931], ["O", 0.9734, 0.3052, 0.7487], ["O", 0.7076, 0.1132, 0.9222], ["O", 0.9814, 0.1555, 0.6231], ["O", 0.8465, 0.3627, 0.9838], ["O", 0.2664, 0.0754, 0.8751], ["O", 0.6583, 0.5671, 0.7301], ["O", 0.909, 0.4667, 0.5058], ["Si", 0.1157, 0.6303, 0.4593], ["Si", 0.4445, 0.1137, 0.7666], ["O", 0.1212, 0.2312, 0.8837], ["O", 0.0158, 0.6267, 0.8512], ["Si", 0.3343, 0.003, 0.9106], ["O", 0.1668, 0.5032, 0.6772], ["O", 0.6104, 0.6746, 0.8948], ["O", 0.8127, 0.0816, 0.4783], ["O", 0.1325, 0.6236, 0.9903], ["O", 0.9055, 0.1467, 0.6962], ["O", 0.2341, 0.7171, 0.4596], ["Si", 0.1713, 0.5701, 0.719], ["O", 0.0982, 0.0999, 0.737], ["O", 0.3937, 0.8888, 0.431], ["O", 0.3598, 0.3656, 0.807], ["O", 0.1223, 0.7922, 0.6795], ["O", 0.3782, 0.9807, 0.5995], ["Si", 0.447, 0.2922, 0.691], ["O", 0.1022, 0.2762, 0.6864], ["O", 0.4573, 0.6232, 0.5287], ["O", 0.1183, 0.3714, 0.6181], ["O", 0.2775, 0.6724, 0.7174], ["O", 0.7013, 0.5402, 0.9552], ["O", 0.102, 0.6075, 0.4111], ["O", 0.9974, 0.8032, 0.9654], ["O", 0.9816, 0.7431, 0.6174], ["O", 0.5298, 0.1826, 0.7966], ["O", 0.6492, 0.1945, 0.5137], ["Si", 0.258, 0.8037, 0.6973], ["Hf", 0.0759, 0.0452, 0.8743], ["Si", 0.8792, 0.8576, 0.9457], ["O", 0.1462, 0.4624, 0.8854], ["O", 0.3069, 0.8255, 0.8161], ["O", 0.1298, 0.8792, 0.8679], ["O", 0.3416, 0.7486, 0.5858], ["O", 0.7897, 0.752, 0.9352], ["O", 0.785, 0.3378, 0.6311], ["Si", 0.3073, 0.8618, 0.6142], ["O", 0.8916, 0.138, 0.8803], ["Si", 0.684, 0.7012, 0.7128], ["O", 0.0647, 0.0642, 0.4355], ["O", 0.9353, 0.4739, 0.8011], ["O", 0.3233, 0.3173, 0.6654]]}, "structure_after_r2scan": {"lattice_angstrom": [[11.106, 0.0, 0.0], [0.0, 11.106, 0.0], [0.0, 0.0, 33.966]], "sites_fractional": [["Si", 0.9838, 0.9752, 0.4054], ["Ge", 0.2668, 0.2559, 0.4083], ["Si", 0.0025, 0.4978, 0.3937], ["Ge", 0.2742, 0.7738, 0.413], ["Si", 0.492, 0.9723, 0.4154], ["Ge", 0.7564, 0.2658, 0.3974], ["Si", 0.4707, 0.4724, 0.4152], ["Ge", 0.7776, 0.7658, 0.4097], ["Si", 0.1287, 0.3623, 0.364], ["Ge", 0.391, 0.1159, 0.3717], ["Si", 0.1277, 0.8716, 0.3688], ["Ge", 0.3831, 0.625, 0.3732], ["Si", 0.6138, 0.3908, 0.3675], ["Ge", 0.8839, 0.119, 0.3655], ["Si", 0.6231, 0.869, 0.3718], ["Ge", 0.8731, 0.6297, 0.3625], ["Si", 0.0026, 0.2463, 0.3248], ["Ge", 0.2503, 0.0023, 0.3285], ["Si", 0.0076, 0.7518, 0.3258], ["Ge", 0.2523, 0.5036, 0.3281], ["Si", 0.5032, 0.2479, 0.328], ["Ge", 0.7395, 0.9972, 0.3278], ["Si", 0.5042, 0.7468, 0.3288], ["Ge", 0.7425, 0.5031, 0.325], ["Si", 0.1223, 0.125, 0.2861], ["Ge", 0.3778, 0.375, 0.2861], ["Si", 0.1223, 0.625, 0.2861], ["Ge", 0.3778, 0.875, 0.2861], ["Si", 0.6223, 0.125, 0.2861], ["Ge", 0.8778, 0.375, 0.2861], ["Si", 0.6223, 0.625, 0.2861], ["Ge", 0.8778, 0.875, 0.2861], ["Si", 0.0027, 0.0, 0.2452], ["Ge", 0.2472, 0.25, 0.2452], ["Si", 0.0027, 0.5, 0.2452], ["Ge", 0.2472, 0.75, 0.2452], ["Si", 0.5027, 0.0, 0.2452], ["Ge", 0.7472, 0.25, 0.2452], ["Si", 0.5027, 0.5, 0.2452], ["Ge", 0.7472, 0.75, 0.2452], ["Si", 0.1223, 0.375, 0.2044], ["Ge", 0.3778, 0.125, 0.2044], ["Si", 0.1223, 0.875, 0.2044], ["Ge", 0.3778, 0.625, 0.2044], ["Si", 0.6223, 0.375, 0.2044], ["Ge", 0.8778, 0.125, 0.2044], ["Si", 0.6223, 0.875, 0.2044], ["Ge", 0.8778, 0.625, 0.2044], ["Si", 0.0027, 0.25, 0.1635], ["Ge", 0.2472, 0.0, 0.1635], ["Si", 0.0027, 0.75, 0.1635], ["Ge", 0.2472, 0.5, 0.1635], ["Si", 0.5027, 0.25, 0.1635], ["Ge", 0.7472, 0.0, 0.1635], ["Si", 0.5027, 0.75, 0.1635], ["Ge", 0.7472, 0.5, 0.1635], ["Si", 0.1223, 0.125, 0.1226], ["Ge", 0.3778, 0.375, 0.1226], ["Si", 0.1223, 0.625, 0.1226], ["Ge", 0.3778, 0.875, 0.1226], ["Si", 0.6223, 0.125, 0.1226], ["Ge", 0.8778, 0.375, 0.1226], ["Si", 0.6223, 0.625, 0.1226], ["Ge", 0.8778, 0.875, 0.1226], ["Si", 0.0019, 0.0033, 0.0821], ["Ge", 0.2391, 0.25, 0.0784], ["Si", 0.9986, 0.4994, 0.0796], ["Ge", 0.2494, 0.7498, 0.0821], ["Si", 0.4945, 0.0071, 0.0827], ["Ge", 0.7507, 0.2498, 0.0824], ["Si", 0.5022, 0.5014, 0.0824], ["Ge", 0.7483, 0.7466, 0.0821], ["Si", 0.0948, 0.3558, 0.0347], ["Ge", 0.3753, 0.1305, 0.0373], ["Si", 0.127, 0.8791, 0.0423], ["Ge", 0.3909, 0.6311, 0.0399], ["Si", 0.621, 0.377, 0.0431], ["Ge", 0.8993, 0.1448, 0.0404], ["Si", 0.6162, 0.8754, 0.0465], ["Ge", 0.8764, 0.627, 0.0377], ["Si", 0.9573, 0.2842, 0.9769], ["Ge", 0.2696, 0.9773, 0.9974], ["Si", 0.0316, 0.7353, 0.004], ["Ge", 0.2166, 0.5244, 0.0152], ["Si", 0.532, 0.2328, 0.0023], ["Ge", 0.739, 0.021, 0.016], ["Si", 0.4893, 0.7826, 0.0013], ["Ge", 0.751, 0.4853, 0.9991], ["O", 0.5006, 0.2827, 0.9586], ["O", 0.7457, 0.5782, 0.8396], ["O", 0.9485, 0.9378, 0.6504], ["Si", 0.0137, 0.1672, 0.7176], ["Si", 0.9696, 0.3196, 0.7914], ["O", 0.3675, 0.3729, 0.4213], ["Hf", 0.5303, 0.3369, 0.8242], ["Hf", 0.9172, 0.3112, 0.6051], ["O", 0.3248, 0.8168, 0.6581], ["Hf", 0.9018, 0.1082, 0.5267], ["O", 0.0752, 0.0789, 0.5119], ["Si", 0.6653, 0.1257, 0.4716], ["O", 0.5691, 0.4801, 0.6274], ["O", 0.6227, 0.6955, 0.6618], ["Hf", 0.2484, 0.2232, 0.834], ["Si", 0.4624, 0.99, 0.5645], ["O", 0.8834, 0.8841, 0.4218], ["O", 0.4565, 0.9697, 0.7696], ["Si", 0.0397, 0.834, 0.6391], ["O", 0.5117, 0.5155, 0.458], ["O", 0.8925, 0.2634, 0.5513], ["O", 0.3359, 0.8612, 0.8921], ["O", 0.2738, 0.8349, 0.737], ["Hf", 0.5376, 0.1988, 0.9085], ["O", 0.0058, 0.8295, 0.7554], ["O", 0.4462, 0.0544, 0.9182], ["O", 0.9225, 0.16, 0.9521], ["O", 0.0435, 0.3538, 0.9447], ["Si", 0.9872, 0.4062, 0.4735], ["Si", 0.2871, 0.4866, 0.783], ["Si", 0.8288, 0.0826, 0.9244], ["O", 0.6289, 0.1249, 0.9989], ["O", 0.444, 0.3999, 0.7163], ["O", 0.566, 0.732, 0.9652], ["Si", 0.8757, 0.5789, 0.8177], ["Si", 0.1277, 0.5743, 0.8532], ["O", 0.8618, 0.2444, 0.8138], ["O", 0.5954, 0.0019, 0.5824], ["O", 0.4663, 0.8614, 0.5393], ["O", 0.8993, 0.3601, 0.8817], ["O", 0.5729, 0.2782, 0.5839], ["O", 0.2289, 0.0099, 0.9476], ["Si", 0.4463, 0.7236, 0.5576], ["O", 0.593, 0.417, 0.7775], ["Si", 0.8381, 0.7183, 0.5946], ["Hf", 0.4423, 0.7972, 0.7746], ["O", 0.6714, 0.2339, 0.4389], ["O", 0.209, 0.6706, 0.8764], ["O", 0.4059, 0.5675, 0.7665], ["O", 0.7655, 0.5985, 0.6089], ["O", 0.5339, 0.2672, 0.66], ["O", 0.8261, 0.0075, 0.5654], ["O", 0.0052, 0.2611, 0.475], ["O", 0.4347, 0.1231, 0.5444], ["O", 0.9269, 0.4257, 0.4284], ["O", 0.5448, 0.7208, 0.8175], ["O", 0.1967, 0.4548, 0.7473], ["O", 0.8021, 0.7299, 0.7141], ["Si", 0.6593, 0.6679, 0.935], ["Si", 0.5208, 0.4869, 0.7444], ["O", 0.3813, 0.866, 0.9862], ["Hf", 0.8176, 0.6221, 0.5004], ["Si", 0.8186, 0.2581, 0.8585], ["Si", 0.6243, 0.6142, 0.6222], ["O", 0.06, 0.0288, 0.8173], ["O", 0.7416, 0.0394, 0.6398], ["O", 0.5619, 0.7773, 0.7329], ["Si", 0.0401, 0.3473, 0.8965], ["O", 0.1144, 0.4821, 0.4741], ["Si", 0.7268, 0.9691, 0.5981], ["O", 0.101, 0.3003, 0.8106], ["O", 0.6721, 0.2743, 0.8627], ["O", 0.7501, 0.8287, 0.6057], ["O", 0.479, 0.3724, 0.5208], ["O", 0.5677, 0.0302, 0.4524], ["Si", 0.6101, 0.3384, 0.6261], ["Si", 0.1546, 0.3305, 0.6586], ["O", 0.4072, 0.166, 0.7206], ["O", 0.6612, 0.5399, 0.5165], ["O", 0.794, 0.9634, 0.9681], ["O", 0.9013, 0.9526, 0.91], ["O", 0.4163, 0.2529, 0.8671], ["O", 0.7355, 0.7018, 0.4539], ["Si", 0.5227, 0.2444, 0.541], ["O", 0.2023, 0.5609, 0.8126], ["Si", 0.6032, 0.6199, 0.847], ["Hf", 0.1374, 0.9341, 0.7728], ["O", 0.9804, 0.6759, 0.4749], ["O", 0.8588, 0.6775, 0.7841], ["Si", 0.1003, 0.1474, 0.4712], ["O", 0.0133, 0.6096, 0.7277], ["Si", 0.2298, 0.8095, 0.8632], ["O", 0.2281, 0.2003, 0.4564], ["O", 0.147, 0.8752, 0.6097], ["O", 0.8571, 0.7121, 0.5479], ["Si", 0.8781, 0.0627, 0.6546], ["Si", 0.9217, 0.7153, 0.7432], ["Si", 0.5242, 0.5087, 0.5068], ["O", 0.5238, 0.4997, 0.8499], ["O", 0.2865, 0.1146, 0.7888], ["O", 0.5513, 0.6864, 0.5882], ["O", 0.9721, 0.2753, 0.7465], ["O", 0.6904, 0.116, 0.9228], ["O", 0.9397, 0.1523, 0.6234], ["O", 0.8344, 0.3592, 0.982], ["O", 0.2459, 0.0679, 0.8727], ["O", 0.6235, 0.5611, 0.722], ["O", 0.8921, 0.4584, 0.5034], ["Si", 0.1038, 0.6246, 0.4588], ["Si", 0.4199, 0.111, 0.7658], ["O", 0.1005, 0.222, 0.8822], ["O", 0.9887, 0.616, 0.8467], ["Si", 0.3173, 0.9973, 0.9082], ["O", 0.1053, 0.4552, 0.6779], ["O", 0.6053, 0.6741, 0.892], ["O", 0.7983, 0.075, 0.4796], ["O", 0.1281, 0.6329, 0.9899], ["O", 0.8893, 0.1139, 0.6986], ["O", 0.2211, 0.7133, 0.4591], ["Si", 0.1353, 0.5407, 0.7141], ["O", 0.0919, 0.0617, 0.7371], ["O", 0.3827, 0.8854, 0.4297], ["O", 0.3409, 0.3682, 0.8053], ["O", 0.1025, 0.7989, 0.6805], ["O", 0.3627, 0.9677, 0.5985], ["Si", 0.4199, 0.2805, 0.6899], ["O", 0.0953, 0.2208, 0.6828], ["O", 0.438, 0.6165, 0.5248], ["O", 0.0935, 0.3409, 0.6155], ["O", 0.2443, 0.6306, 0.7013], ["O", 0.69, 0.5366, 0.9535], ["O", 0.0941, 0.6009, 0.4106], ["O", 0.9871, 0.8085, 0.9653], ["O", 0.9645, 0.7262, 0.6185], ["O", 0.5124, 0.1871, 0.7918], ["O", 0.6264, 0.1898, 0.512], ["Si", 0.2401, 0.7741, 0.6944], ["Hf", 0.0507, 0.0381, 0.8722], ["Si", 0.8671, 0.8562, 0.9447], ["O", 0.1261, 0.4524, 0.8797], ["O", 0.2583, 0.832, 0.8161], ["O", 0.106, 0.8729, 0.8778], ["O", 0.323, 0.737, 0.5833], ["O", 0.784, 0.7453, 0.9345], ["O", 0.7553, 0.333, 0.6298], ["Si", 0.29, 0.8487, 0.6124], ["O", 0.8687, 0.1323, 0.8786], ["Si", 0.6577, 0.6967, 0.7081], ["O", 0.0563, 0.0564, 0.4365], ["O", 0.9209, 0.4563, 0.7965], ["O", 0.2996, 0.3086, 0.6635]]}, "definitions": "The barrier for holes is the channel's valence edge less the insulator's, and that for electrons is the insulator's conduction edge less the channel's. By our own rule, the glass's valence edge passes over one filled level for every 20 anions, which in oxides usually puts it 0.2 to 0.7 eV under the highest, and with nitrogen can put it further. Its conduction edge passes over up to as many empty levels that are spread over fewer than ten atoms.", "run_times": ["r²SCAN and HSE06 on the channel's crystal in our DFT code (8 atoms): 40 s on 16 vCPUs (AMD EPYC).", "melt, quench and vibrations of the glass with PET-MAD, 6 runs (105 atoms): 878 to 936 s each on 4 vCPUs (Intel Xeon).", "r²SCAN relaxation of the glass in our DFT code, 6 runs (105 atoms): 92 to 231 s each on 16 vCPUs (AMD EPYC, Intel Xeon).", "levels of the glass in our DFT code, once with HSE06 and twice with dielectric-dependent PBE0, 6 runs (105 atoms): 227 to 608 s each on 16 vCPUs (AMD EPYC, Intel Xeon).", "melt and quench of the insulator on the channel with PET-MAD, 10 runs (239 atoms): 597 to 1,427 s each on 16 vCPUs (AMD EPYC, Intel Xeon).", "r²SCAN relaxation of the stack in our DFT code, 10 runs (239 atoms): 244 to 1,088 s each on 16 vCPUs (AMD EPYC, Intel Xeon)."]}